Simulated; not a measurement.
{"formula": "GaAlAs2", "space_group": "P-4m2", "property": "a dopant's or impurity's charge states, levels and formation energy", "of": {"defect": "interstitial Ni"}, "series": ["Guests between the atoms in GaAlAs2 (P-4m2)", "Ni between the atoms in different crystals"], "results": {"r²SCAN": {"method": {"name": "r²SCAN supercell at one k-point, searched from several starting structures in PBEsol, corrected for its size, and set against HSE06's band edges, with the energies of the states that are stable or nearly so from a larger supercell of 96 atoms at four k-points", "program": "VASP 6.6.1 for the supercells and the alignment of the band edges, and our DFT code for the host's permittivities, gap in HSE06 and competing phases, with our own scripts for the search, the relaxations and the size correction", "known_error": "As it's run here, against 10 measured levels of interstitials (all in Si or Ge), this method was 0.08 eV off on average, or 7% of the gap (18% at worst), where guessing mid-gap is 27% off. Any that it didn't find in the gap (2) count as at its edge. That passed our mark. The tests of the method as it's run here weren't blind: the calculation, and our rules for which values count, were refined after results on those cases had been seen, though nothing was fitted to them. Formation energies were checked only for 8 interstitial 3d metals in Si, and were 0.43 eV (16%) from measured ones on average, and mostly too low.", "formation_energies": "They are VASP's, all raised by 0.03 eV, which is our DFT code's difference from it on single points at a charge of 0, each with its own elements. That is because VASP's PAW files here are lighter."}, "values": {"host_band_gap_in_HSE06_eV": 1.85, "stable_charges": [1, 0], "transition_levels": [{"charges": "+1/0", "above_valence_band_eV": 0.43, "below_conduction_band_eV": 1.41}], "formation_energy_with_fermi_level_at_valence_band_top_eV": {"+2": 1.61, "+1": 1.37, "0": 1.81, "-1": 4.11, "-2": 5.96}, "formation_energy_with_fermi_level_in_mid_gap_eV": 1.81, "growth_for_these_energies": {"favours_the_defect": "most", "chemical_potentials_from_elements_at_0_K_eV": {"Ni": -0.35}, "in_equilibrium_with": ["solid Ni₁₁As₈ from the Materials Project", "solid AlAs from the Materials Project", "solid NiAl from the Materials Project"]}, "unpaired_electrons": {"+1": 1, "0": 0}, "capture_of_a_carrier": {"check_of_the_relaxation_energy": {"method": "r²SCAN in VASP, on its own structures, corrected for each cell's size", "in_the_first_supercell_at_one_k_point_eV": 0.14, "in_96_atoms_with_four_k_points_eV": 0.15}, "charge_before": 1, "captures": "electron", "zero_phonon_line_eV": 1.41, "relaxation_energy_eV": 0.14, "mean_phonon_energy_meV": 31, "huang_rhys_factor": 4.4, "classical_barrier_to_nonradiative_capture_eV": 2.98, "emission_peak_if_radiative_eV": 1.28, "emission_width_at_300_K_eV": 0.21}}, "bader_charges": {"method": "Bader's partition of r²SCAN's density in our DFT code, on VASP's structures and spins, in units of e. They are usually much smaller than formal charges.", "by_the_cell's_charge": {"+1": {"guest": 0.03, "nearest_neighbours": [{"element": "Ga", "count": 2, "mean_charge": 0.73, "in_the_perfect_crystal": 0.78}, {"element": "Al", "count": 1, "mean_charge": 2.11, "in_the_perfect_crystal": 2.11}, {"element": "As", "count": 3, "mean_charge": -1.32, "in_the_perfect_crystal": -1.45}]}, "0": {"guest": -0.13, "nearest_neighbours": [{"element": "Ga", "count": 2, "mean_charge": 0.73, "in_the_perfect_crystal": 0.78}, {"element": "Al", "count": 1, "mean_charge": 2.12, "in_the_perfect_crystal": 2.11}, {"element": "As", "count": 3, "mean_charge": -1.39, "in_the_perfect_crystal": -1.45}]}}}, "second_code": {"method": "Our DFT code repeated the stable states in r²SCAN as single points on VASP's structures and spins, with its own PAW files and its own energies of the elements. It then searched each for a lower electronic state, with the spin free and the atoms held. The structures, the band edges, any change in a larger supercell and any hydrogen-like estimate are taken from the first calculation, so those aren't checked.", "levels_above_valence_band": {"(+1/0)": {"VASP_eV": 0.43, "dft_eV": 0.45, "difference_as_percent_of_the_gap": 1.2}}, "formation_energy_from_the_elements_in_mid_gap": {"VASP_eV": 1.43, "dft_eV": 1.46, "difference_as_percent": 2.0}, "search_by_charge": {"+1": "It found no state more than 0.05 eV lower.", "0": "It found no state more than 0.05 eV lower."}}, "g0w0": {"method": "Our DFT code ran G₀W₀ from r²SCAN, without spin–orbit coupling, on the host's own cell, with a k-mesh of 4×4×3, and on the defect's closed shells, with the supercell's 48 sites and one k-point. A closed shell's quasiparticle gives the level with the atoms held, and our own code corrects that for the cell's size, taking its charge as a point. VASP's energy of the relaxation that follows is added where an electron leaves, and subtracted where one arrives. A level that takes several electrons at once is the mean of its steps. These levels weren't converged in the cell's size or checked against measurements, and a d or f level can depend strongly on the functional from which G₀W₀ starts.", "host's_gap_eV": 2.04, "levels": {"(+1/0)": {"r²SCAN's_level_as_percent_of_HSE06's_gap": 23, "G₀W₀'s_level_above_its_valence_band_eV": 0.56, "as_percent_of_its_gap": 27, "steps": [{"from_charge": 0, "to_charge": 1, "G₀W₀'s_level_with_the_atoms_held_eV": 0.52, "r²SCAN's_relaxation_energy_eV": 0.13, "change_in_a_larger_supercell_eV": -0.09}]}}}}, "HSE06": {"method": {"name": "HSE06 supercell at one k-point, with the atoms relaxed from where r²SCAN left them after a search in PBEsol, and also from where the other hybrid did, and corrected for its size, with r²SCAN's changes of energy in a larger supercell of 96 atoms at four k-points", "program": "Our DFT code, after the semilocal runs in VASP 6.6.1, with our own scripts for the search, the relaxations and the size correction", "known_error": "As it's run here, against 9 measured levels of interstitials (all in Si or Ge), this method was 0.13 eV off on average, or 12% of the gap (28% at worst), where guessing mid-gap is 26% off. Any that it didn't find in the gap (2) count as at its edge. That missed our pass mark, since it lacked over a fifth of the levels. It gave no value for 1 more. The tests of the method as it's run here weren't blind: the calculation, and our rules for which values count, were refined after results on those cases had been seen, though nothing was fitted to them."}, "values": {"host_band_gap_eV": 1.85, "stable_charges": [1, 0], "transition_levels": [{"charges": "+1/0", "above_valence_band_eV": 0.69, "below_conduction_band_eV": 1.16}]}}, "DD-RSH-CAM": {"method": {"name": "DD-RSH-CAM supercell at one k-point, with the atoms relaxed from where r²SCAN left them after a search in PBEsol, and corrected for its size, with r²SCAN's changes of energy in a larger supercell of 96 atoms at four k-points", "program": "Our DFT code, after the semilocal runs in VASP 6.6.1, with our own scripts for the search, the relaxations and the size correction", "known_error": "As it's run here, against 9 measured levels of interstitials (all in Si or Ge), this method was 0.23 eV off on average, or 20% of the gap (54% at worst), and mostly too high, where guessing mid-gap is 26% off. Any that it didn't find in the gap (2) count as at its edge. That missed our pass mark, since it lacked over a fifth of the levels. It gave no value for 1 more. The tests of the method as it's run here weren't blind: the calculation, and our rules for which values count, were refined after results on those cases had been seen, though nothing was fitted to them."}, "values": {"host_band_gap_eV": 2.01, "stable_charges": null, "transition_levels": [{"charges": "+2/+1", "above_valence_band_eV": 0.51}, {"charges": "+1/-1", "above_valence_band_eV": null, "below_conduction_band_eV": null}]}}}, "formation_energy_from_the_elements_in_mid_gap": {"about": "The guest comes from its element at 0 K, and any atom that it replaces returns to its own, so no compound limits their chemical potentials. The Fermi level is in the middle of HSE06's gap, and each method has its own lowest charge there. The elements have r²SCAN's structures and magnetic orders in each method, but for weak moments and moves worth under 0.05 eV, and any change that r²SCAN found in a larger supercell is added in each. Unless it's noted otherwise, the r²SCAN and rev-vdW-DF2 values are VASP's, shifted by our DFT code's difference from it on single points in r²SCAN. The HSE06 value comes from the same code and supercells as its levels, with no dispersion forces. The rev-vdW-DF2 value comes from single points in VASP on r²SCAN's structures and spins, at each charge within 0.5 eV of the lowest in r²SCAN. HSE06's and rev-vdW-DF2's formation energies haven't been checked against measurements. HSE06's value rests on elemental Ni, and a hybrid is poorly suited to a magnetic metal.", "r²SCAN": {"program": "VASP, shifted towards our DFT code", "charge": 0, "energy_eV": 1.46}, "HSE06": {"program": "our DFT code", "charge": 0, "energy_eV": 1.2, "by_charge_with_fermi_level_at_valence_band_top_eV": {"+1": 0.51, "0": 1.2}}, "rev-vdW-DF2": {"program": "VASP, shifted towards our DFT code", "charge": 0, "energy_eV": 1.37}, "agreement": {"on_the_sign": "they agree", "spread_eV": 0.26, "spread_as_percent_of_the_mean_size": 19}}, "explaining_quantities": {"about": "These are for the first supercell, and the charges that came out stable, except those whose energy is only an estimate. Each functional relaxes from the last one's structure, and stops once it's predicted to gain under 8 meV more (16 in r²SCAN, after its first step), so distances may be a few hundredths of an Å off its own minimum, or still the last one's. One k-point can split bonds that should be equal, by as much as 6% for a soft centre in a narrow gap, and so a splitting of that size doesn't show a real distortion. A guest's move off its site may be false too. Orbitals are Kohn–Sham ones at the supercell's one k-point, which misses the band edges, and count from that functional's own valence-band top with no correction for the cell's charge, so they aren't transition levels. The nearest atoms needn't all be bonded.", "host_band_edges_on_r²SCAN's_structure_with_the_mean_potentials_aligned": {"r²SCAN": {"valence_band_top_eV": 0.0, "conduction_band_bottom_eV": 1.45}, "HSE06": {"valence_band_top_eV": -0.2, "conduction_band_bottom_eV": 1.65}}, "host_static_permittivity_in_r²SCAN_principal_values": [11.8, 11.8, 11.8], "r²SCAN": {"moments_and_shares": "within VASP's atomic spheres", "by_charge": {"+1": {"nearest_atoms_Å": {"As": [2.32, 2.39, 2.39], "Ga": [2.46, 2.47], "Al": [2.52]}, "largest_move_of_a_host_atom_Å": 0.1, "the_cell's_moment_μB": 1, "moment_on_the_guest_μB": 0.49, "highest_filled_orbital": {"eV": -0.04, "percent_on_the_guest": 14}, "lowest_empty_orbital": {"eV": 0.52, "percent_on_the_guest": 54}}, "0": {"no_atom_moved_in_this_functional": true, "nearest_atoms_Å": {"As": [2.37, 2.38, 2.4], "Ga": [2.4, 2.43], "Al": [2.47]}, "largest_move_of_a_host_atom_Å": 0.09, "the_cell's_moment_μB": 0, "highest_filled_orbital": {"eV": 0.38, "percent_on_the_guest": 50}, "lowest_empty_orbital": {"eV": 2.11, "percent_on_the_guest": 12}}}}, "HSE06": {"moments_and_shares": "Hirshfeld's and Voronoi's, in our DFT code", "by_charge": {"+1": {"nearest_atoms_Å": {"As": [2.33, 2.41, 2.41], "Ga": [2.5, 2.51], "Al": [2.54]}, "largest_move_of_a_host_atom_Å": 0.13, "the_cell's_moment_μB": 1, "moment_on_the_guest_μB": 0.76, "highest_filled_orbital": {"eV": -0.14, "percent_on_the_guest": 3}, "lowest_empty_orbital": {"eV": 1.62, "percent_on_the_guest": 42}}, "0": {"nearest_atoms_Å": {"As": [2.38, 2.39, 2.4], "Ga": [2.4, 2.42], "Al": [2.47]}, "largest_move_of_a_host_atom_Å": 0.1, "the_cell's_moment_μB": 0, "highest_filled_orbital": {"eV": 0.27, "percent_on_the_guest": 25}, "lowest_empty_orbital": {"eV": 2.47, "percent_on_the_guest": 5}}}}, "DD-RSH-CAM": {"moments_and_shares": "Hirshfeld's and Voronoi's, in our DFT code", "by_charge": {"+2": {"is_settled": false, "nearest_atoms_Å": {"As": [2.49, 2.49, 2.49, 2.5], "Al": [2.93, 2.93, 2.93, 2.93], "Ga": [2.93, 2.96]}, "largest_move_of_a_host_atom_Å": 0.13, "the_cell's_moment_μB": 2, "moment_on_the_guest_μB": 1.77, "highest_filled_orbital": {"eV": -0.25, "percent_on_the_guest": 1}, "lowest_empty_orbital": {"eV": 2.04, "percent_on_the_guest": 14}}, "+1": {"is_settled": false, "nearest_atoms_Å": {"As": [2.37, 2.43, 2.44], "Ga": [2.53, 2.55], "Al": [2.57]}, "largest_move_of_a_host_atom_Å": 0.15, "the_cell's_moment_μB": 1, "moment_on_the_guest_μB": 0.95, "highest_filled_orbital": {"eV": -0.17, "percent_on_the_guest": 2}, "lowest_empty_orbital": {"eV": 2.37, "percent_on_the_guest": 7}}, "-1": {"is_settled": false, "nearest_atoms_Å": {"As": [2.42, 2.43, 2.48], "Al": [2.47, 2.47], "Ga": [2.5, 2.51]}, "largest_move_of_a_host_atom_Å": 1.19, "the_cell's_moment_μB": 1, "moment_on_the_guest_μB": 0.97, "highest_filled_orbital": {"eV": 1.0, "percent_on_the_guest": 12}, "lowest_empty_orbital": {"eV": 2.46, "percent_on_the_guest": 6}}}}}, "structure": {"host": {"relaxed_in": "r²SCAN", "relaxed_by": "our DFT code", "cell": {"a": 4.014, "c": 5.669}, "sites": [["Ga", "1a", 0, 0, 0], ["Al", "1c", 0.5, 0.5, 0.5], ["As", "2g", 0, 0.5, 0.2507]], "starting_structure": "an ordered model of a disordered alloy, made by putting other elements into a structure from the Materials Project or the Crystallography Open Database and relaxing it with the learned potential PET-OMat"}, "defect_in_r²SCAN": {"supercell_vectors_Å": [[-4.014, -8.028, -5.669], [4.014, -8.028, 5.669], [-8.028, 4.014, 5.669]], "the_16_nearest_atoms_from_the_guest_by_charge_Å": {"+1": [["As", -1.17, 0.0, 2.0], ["As", 0.88, 2.03, -0.9], ["As", 0.89, -2.03, -0.91], ["Ga", -1.23, -2.08, 0.47], ["Ga", -1.24, 2.09, 0.47], ["Al", 0.81, 0.01, -2.39], ["As", 2.85, 0.0, 1.93], ["Al", 0.88, 0.0, 3.38], ["Ga", 2.89, 2.02, 0.53], ["Ga", 2.89, -2.02, 0.53], ["As", -3.22, -2.01, -0.94], ["As", -3.23, 2.02, -0.94], ["Al", -3.18, 0.01, -2.34], ["As", -1.19, 0.01, -3.78], ["As", -1.18, -4.02, 1.94], ["As", -1.19, 4.02, 1.94]], "0": [["As", -1.11, 0.01, 2.1], ["As", 0.99, -2.0, -0.85], ["Ga", -1.13, -2.03, 0.59], ["As", 0.96, 2.03, -0.84], ["Ga", -1.16, 2.05, 0.6], ["Al", 0.93, 0.02, -2.29], ["As", 2.93, 0.02, 2.02], ["Al", 0.93, 0.02, 3.44], ["Ga", 2.97, -1.99, 0.61], ["Ga", 2.96, 2.03, 0.59], ["Al", -3.06, 0.02, -2.23], ["As", -3.12, -2.0, -0.84], ["As", -3.14, 2.04, -0.85], ["As", -1.09, 0.02, -3.68], ["As", -1.07, -4.0, 2.01], ["As", -1.08, 4.02, 2.02]]}}}, "notes": {"on all the methods": ["Charges from +4 to −2 were calculated, in a supercell of 48 atoms whose images lie 10.6 Å apart. There, at one mean-value k-point, away from Γ, VASP relaxed 133 defect structures with PBEsol, and then, with r²SCAN, the best at each charge that the defect held. A relaxation stops, often at its first step in the second functional, once it is predicted to gain under 4 meV more in the first or 8 meV in the second (16 after its first step), and that gain is counted. One that runs out of steps may have up to 50 meV left. The size correction (after Kumagai and Oba) uses a static permittivity of 11.8. Of the structures in PBEsol, 60 began from random places, at charges of +2, +1, 0, −1 and −2, and six of these came to no usable end. Where PBEsol left other forms near the best there, the lowest few were relaxed in r²SCAN too. Last, eight in PBEsol began from the best structure of a nearby charge. That stage, with its finds carried to nearby charges, lowered the first supercell's own state by 0.09 eV at +2, 0.10 eV at +1 and 0.07 eV at 0. Since the first supercell's size can decide between close structures, one more of them, at a charge of +1, was relaxed in r²SCAN in a larger one too. No clearly lower state came of that.", "Only its likeliest places and some random ones were calculated, so a lower one may have been missed.", "A guest that takes a host atom's site, and leaves that atom between the others, can count as this defect too, but the search often misses such forms. The values aren't compared with those of the two as separate defects, which may cost less.", "Only the nearest neighbours are listed, so longer bonds may be left out.", "Every value leaves out spin–orbit coupling, which in r²SCAN narrows the host's gap by 0.10 eV (7%).", "The host was relaxed with its symmetry kept. On a coarser k-mesh that both codes took, VASP's gap with the supercell's PAW files differs from our DFT code's in HSE06 by −0.003 eV (−0.2%), and in DD-RSH-CAM by −0.003 eV (−0.2%).", "DD-RSH-CAM's share of exact exchange comes from the electronic permittivity in r²SCAN, and wasn't made self-consistent. Fitted to the screening in the random-phase approximation on r²SCAN's bands, its inverse range is 1.20 Å⁻¹.", "The search can still miss a lower structure. In 91 settled defects of a random sample, twelve further random starting structures at each charge that they held lowered the least energy at some Fermi level by over 0.1 eV in 11, in r²SCAN's first supercell. The median of those falls was 0.4 eV (17% of the gap), and the largest 1.9 eV. Counting unstable charges too, 27 of 424 states fell by over 0.1 eV. This record's values include no such further random structures.", "At a charge of +2, +1 and 0, the stage with random starts replaced the search's earlier state, for a gain of under 0.5 eV. That earlier state may not have gone on to any larger supercell or hybrid, where it could be the lower. ", "To scale any error here, 0.1 eV is 5.4% of this crystal's gap in HSE06. The tests and other runs of ours that the methods' notes cite mostly used earlier builds of the programs."], "on r²SCAN": ["Aligned by the mean electrostatic potential, HSE06's valence-band top lies 0.20 eV below r²SCAN's, and its conduction-band bottom 0.19 eV above r²SCAN's, whose gap is 1.45 eV with the supercell's settings. Unless it is said below, a deep level stays put while those edges move, so its depth changes by that edge's shift.", "With r²SCAN, VASP also relaxed the states that are stable or nearly so in a larger supercell, of 96 atoms whose images lie 13.9 Å apart, and corrected them likewise. That changed their energies by +0.18 eV at +2, +0.14 eV at +1 and +0.05 eV at 0. In that cell they and the perfect crystal were last relaxed with four k-points in place of one, which by itself changed their energies by up to 0.06 eV. The results include those changes, while the structures and the relaxation that follows a capture are the first cell's. Any other charge takes the change of the nearest one that was repeated. Counting from the valence-band top, the first cell alone gave (+1/0) at 0.53 eV.", "No negative state was found to be stable in the gap (though the crossing (0/−1) lies only 0.45 eV inside the conduction band).", "At a charge of +1, with one unpaired electron and 61% of the atoms' spin on one Ni, it has 3 As at 2.32 to 2.39 Å, 2 Ga at 2.47 Å and 1 Al at 2.52 Å. At a charge of 0, it has 3 As at 2.38 Å, 2 Ga at 2.40 to 2.43 Å and 1 Al at 2.47 Å.", "At a charge of −2 it or the atoms near it can rearrange, but the best such structure that was found misses being stable by 0.46 eV where it comes nearest: it has 2 Ga at 2.33 Å, 2 Al at 2.38 Å and 3 As at 2.42 to 2.50 Å, and one Ga atom has moved 1.2 Å towards it.", "These energies put the crystal 4 meV per atom above its competing phases of other formulas, which is within the functional's error, so it is taken as level with them, which narrows the chemical potentials' range or fixes them. From its element at 0 K, whatever else that would form, it costs 0.35 eV less.", "At a charge of +1 the defect can capture an electron from the conduction-band bottom, which frees 1.41 eV. The atoms then move, by 1.5 amu^½ Å in mass-weighted distance, and give 0.14 eV to phonons, so the emission peaks at 1.28 eV. Of that relaxation, 0.03 eV is the correction for the cell's size, mostly for the ions' polarisation beyond it. The motion and its forces are only those within the cell. By the forces that set off that motion, the phonons' mean energy is 31 meV, and so the Huang–Rhys factor is 4.4. That makes the band 0.15 eV wide at half its height in the cold, and 0.21 eV at 300 K. The two states' parabolas cross 3.0 eV up, which is the classical barrier to capture without light. Any error in HSE06's gap passes into these energies. Stiff modes rule the phonons' mean energy, so the Huang–Rhys factor is a lower bound. This isn't the light of a transition within Ni's own d or f shells, which wasn't calculated. In our tests of an earlier version of this method in GaN, emission peaks were 0.15 to 0.9 eV too low, or 4 to 26% of its gap.", "Where Ni has a partly filled d or f shell, its levels are less sure, since r²SCAN misplaces such a shell.", "With the Fermi level at the valence-band top, the formation energy is 3.40 eV at a charge of +4 and 2.38 eV at +3. By these runs those charges are never stable, and in a larger cell the defect may not keep them.", "The chemical potentials rest on energies at 0 K in r²SCAN, by our DFT code, of the elements, the host and any competing phases, each relaxed within its symmetry and searched for lower magnetic states in small cells. Those phases were picked from lists of known and predicted crystals by earlier calculations and learned potentials' estimates, so one may have been missed. Unmeasured cells that seem to be only the host with a little of the guest weren't counted."], "on HSE06": ["Our DFT code then relaxed the perfect cell and ten of the defect's structures in HSE06, on the same lattice. The perfect cell's atoms hardly moved. The valence-band top and the gap of 1.85 eV are HSE06's by our DFT code for the crystal's own cell, whose atoms were relaxed likewise, but on a k-mesh and with its symmetry kept. That hardly changed the gap.", "At each structure's end our DFT code searched for a lower electronic state, with the net spin free. The atoms were held in that search, so it can miss a state that is lower only once they have moved. At a charge of +4 it found a state 0.26 eV lower, with a net moment of 0.0 μB, which isn't counted, since a carrier is in a band or a wide orbital there, which gains too much by exchange with itself in so small a cell.", "At a charge of +2 the defect was also relaxed from the structure and spin that it has in DD-RSH-CAM, which gave no clearly lower state that it holds tightly. At a charge of −1 the defect was also relaxed from the structure and spin that it has in DD-RSH-CAM, which gave no clearly lower state that it holds tightly.", "With r²SCAN, VASP also relaxed the states that are stable or nearly so in a larger supercell, of 96 atoms whose images lie 13.9 Å apart, and corrected them likewise. That changed their energies by +0.18 eV at +2, +0.14 eV at +1 and +0.05 eV at 0. In that cell they and the perfect crystal were last relaxed with four k-points in place of one, which by itself changed their energies by up to 0.06 eV. HSE06 wasn't run in that cell, and its energies at those charges are given the same changes. Any other charge takes the change of the nearest one that was repeated.", "No negative state was found to be stable in the gap.", "Counting from the valence-band top, the study from r²SCAN's energies, in the same gap, has (+1/0) at 0.43 eV.", "At a charge of +1, with one unpaired electron and 75% of the atoms' spin on one Ni, it has 3 As at 2.33 to 2.41 Å, 2 Ga at 2.50 Å and 1 Al at 2.54 Å. At a charge of 0, it has 3 As at 2.39 Å, 2 Ga at 2.41 Å and 1 Al at 2.47 Å.", "At a charge of −2 it can rearrange, but the best such structure that was found misses being stable by 0.69 eV where it comes nearest: it has 2 Ga at 2.33 Å, 2 Al at 2.37 Å and 3 As at 2.42 to 2.50 Å, and one Ga atom has moved 1.2 Å towards it.", "In HSE06 some of the charge is in a band at a charge of +3, so that state is left out.", "The defect's own relaxation in HSE06 gained 0.03 eV at +4, 0.04 eV at +2, 0.03 eV at +1, 0.01 eV at 0, 0.01 eV at −1 and 0.02 eV at −2.", "The atoms then move, by 1.7 amu^½ Å in mass-weighted distance, and give 0.19 eV to phonons, so the emission peaks at 0.97 eV. Of that relaxation, 0.04 eV is the correction for the cell's size, mostly for the ions' polarisation beyond it. The motion and its forces are only those within the cell. By the forces that set off that motion, the phonons' mean energy is 31 meV, and so the Huang–Rhys factor is 6.2. That makes the band 0.18 eV wide at half its height in the cold, and 0.25 eV at 300 K. The two states' parabolas cross 1.2 eV up, which is the classical barrier to capture without light. Any error in HSE06's gap passes into these energies. Stiff modes rule the phonons' mean energy, so the Huang–Rhys factor is a lower bound. This isn't the light of a transition within Ni's own d or f shells, which wasn't calculated. This hybrid's light, as it's calculated here, wasn't checked against measurement.", "Where Ni has a partly filled d or f shell, its levels are less sure, since its starting structures and spins come from semilocal functionals, and a hybrid too can misplace such a shell."], "on DD-RSH-CAM": ["Our DFT code then relaxed the perfect cell and eight of the defect's structures in DD-RSH-CAM, on the same lattice. The perfect cell's atoms moved by up to 0.01 Å, which gained 0.01 eV, and the defect's structures were given the same moves beforehand. The valence-band top and the gap of 2.01 eV are DD-RSH-CAM's by our DFT code for the crystal's own cell, whose atoms were relaxed likewise, but on a k-mesh and with its symmetry kept. That narrowed the gap by 0.01 eV. DD-RSH-CAM's share of exact exchange falls from 100% at short range to 10% at long range, which is the inverse of the crystal's electronic permittivity, and is half way between at 0.4 Å.", "At each structure's end our DFT code searched for a lower electronic state, with the net spin free. The atoms were held in that search, so it can miss a state that is lower only once they have moved. For the states that count it found none more than 0.03 eV lower.", "With r²SCAN, VASP also relaxed the states that are stable or nearly so in a larger supercell, of 96 atoms whose images lie 13.9 Å apart, and corrected them likewise. That changed their energies by +0.18 eV at +2, +0.14 eV at +1 and +0.05 eV at 0. In that cell they and the perfect crystal were last relaxed with four k-points in place of one, which by itself changed their energies by up to 0.06 eV. DD-RSH-CAM wasn't run in that cell, and its energies at those charges are given the same changes. Any other charge takes the change of the nearest one that was repeated.", "As the Fermi level rises through the gap, the defect's charge seems to go from +2 to +1, then −1. (+2/+1) lies 0.51 eV above the valence-band top and 1.50 eV below the conduction-band bottom. (+1/−1) isn't settled: at a charge of 0, a further electron may well be held like the one before it, but this method can't show by how much. Whatever that state's energy, the charges +1 and −1 cross 1.89 eV above the valence-band top and 0.12 eV below the conduction-band bottom, so the donor level is at least that deep. The charge of −1 may not be stable at all, since the state at a charge of 0 may lie lower.", "Counting from the valence-band top, the study from r²SCAN's energies, in HSE06's gap of 1.8 eV, has (+1/0) at 0.43 eV. That puts (+1/0) 1.41 eV below HSE06's conduction-band bottom.", "At a charge of +2, with two unpaired electrons and 89% of the atoms' spin on one Ni, it has 4 As at 2.49 Å, 2 Ga at 2.93 to 2.96 Å and 4 Al at 2.93 Å. At a charge of +1, with one unpaired electron and 92% of the atoms' spin on one Ni, it has 3 As at 2.37 to 2.44 Å, 2 Ga at 2.54 Å and 1 Al at 2.57 Å. At a charge of −1, with one unpaired electron and 89% of the atoms' spin on one Ni, it has 3 As at 2.42 to 2.48 Å, 2 Al at 2.47 Å and 2 Ga at 2.51 Å, and one Ga atom has moved 1.2 Å towards it.", "In DD-RSH-CAM some of the charge is in a band at a charge of +4 and +3, so those are left out.", "The defect's own relaxation in DD-RSH-CAM gained 0.86 eV at +2, 0.12 eV at +1, 0.01 eV at 0, 0.19 eV at −1 and 0.03 eV at −2.", "At a charge of +2 the defect can capture an electron from the conduction-band bottom, which frees 1.50 eV. Its luminescence isn't settled, since too much of its relaxation depends on how the final state lies in the supercell. The atoms then rearrange, by 25.4 amu^½ Å in mass-weighted distance. An atom moves by 1.5 Å or more, even to the nearest copy of the final structure. Any error in DD-RSH-CAM's gap passes into these energies. The two charges' structures weren't found in matching places and orientations, and copies that are alike in the crystal can differ in energy in this supercell at its one k-point. So the final state was relaxed again from its copy nearest the initial structure, and ended 0.19 eV lower.", "Where Ni has a partly filled d or f shell, its levels are less sure, since its starting structures and spins come from semilocal functionals, and a hybrid too can misplace such a shell.", "These further numbers aren't settled. By DD-RSH-CAM's own states, at +4, +3, +2, +1, 0, −1 and −2, (+1/0) lies 0.05 eV inside the conduction band."]}, "run_times": ["HSE06 single point, with a search for lower states, in our DFT code, 2 runs (48 to 49 atoms): 99 to 235 s each on 8 vCPUs (AMD EPYC, Intel Xeon).", "HSE06 relaxation, with a search for lower states, in our DFT code, 12 runs (48 to 49 atoms): 103 to 2,992 s each on 8 vCPUs (AMD EPYC, Intel Xeon).", "HSE06 band edges of the host in our DFT code, 2 runs (4 atoms): 6 to 10 s each on 16 vCPUs (AMD EPYC, Intel Xeon).", "HSE06 relaxation of the host's own cell in our DFT code (4 atoms): 9 s on 8 vCPUs (AMD EPYC).", "DD-RSH-CAM single point, with a search for lower states, in our DFT code, 2 runs (48 to 49 atoms): 261 to 10,952 s each on 8 vCPUs (AMD EPYC, Intel Xeon).", "DD-RSH-CAM relaxation, with a search for lower states, in our DFT code, 10 runs (48 to 49 atoms): 252 to 12,320 s each on 8 vCPUs (AMD EPYC, Intel Xeon).", "DD-RSH-CAM band edges of the host in our DFT code, 2 runs (4 atoms): 14 to 33 s each on 16 vCPUs (AMD EPYC, Intel Xeon).", "DD-RSH-CAM relaxation of the host's own cell in our DFT code (4 atoms): 11 s on 8 vCPUs (AMD EPYC).", "HSE06 single point of a reference in our DFT code (1 atoms): 94 s on 8 vCPUs (AMD EPYC).", "r²SCAN single point, with a search for lower states, in our DFT code, 3 runs (48 to 49 atoms): 59 to 126 s each on 8 vCPUs (AMD EPYC, Intel Xeon).", "r²SCAN single point of a reference in our DFT code (1 atoms): 4 s on 8 vCPUs (AMD EPYC).", "G₀W₀ of the host in our DFT code (4 atoms): 27 s on 16 vCPUs (Intel Xeon).", "G₀W₀ of a doped supercell in our DFT code (49 atoms): 83 s on 16 vCPUs (AMD EPYC)."]}